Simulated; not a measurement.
{"formula": "LiCoMnO4", "space_group": "Imma", "property": "magnetic ordering temperature, exchange couplings and magnons", "method": {"name": "r²SCAN+U (U = 2.3 eV on Co and 1.7 eV on Mn) fit to collinear orders' energies, with a classical Monte Carlo", "program": "The DFT code and UppASD 6.0.2", "known_error": "On oxides and fluorides with a U it was mostly too low, and came within a quarter of the measured ordering temperature for 7 of 9 in our first test but only 1 of 11 in a second, where it gave 0.1 to 2 times the measured one, and it was far too high for a ferromagnetic iodide."}, "notes": ["The couplings are from the energies of collinear orders, with the relaxed crystal held. 15 runs were made, in cells of up to 28 atoms. The k-meshes have 32 to 64 points.", "The magnons are from linear spin-wave theory without anisotropy.", "The Curie–Weiss temperature is much rougher than an ordering temperature, and can have the wrong sign where couplings compete.", "A coupling's neighbours are the number of such pairs that an atom of its first site has, on average.", "With the same couplings, quantum spins S would have mean-field and Curie–Weiss temperatures (S + 1)/S times as large as these classical ones.", "With a U the couplings and magnons may still be too strong. Classical spins order too low, which can hide that in the temperature.", "The remaining notes are on the crystal's structure and ground state.", "In our tests on oxides, the gap in r²SCAN with a U missed measured ones by 0.5 eV on average, and was about as often too wide as too narrow.", "r²SCAN+U can choose the wrong magnetic order, or give one to a crystal that really has none."], "caution": "Some of these results are doubtful; see the notes after them.", "structure": {"cell": {"a": 5.684, "b": 5.709, "c": 7.999}, "sites": [["Li", "4e", 0, 0.25, 0.6286], ["Co", "4c", 0.25, 0.25, 0.25], ["Mn", "4a", 0, 0, 0], ["O", "8h", 0, 0.0269, 0.236], ["O", "8i", 0.2231, 0.25, 0.0105]], "relaxed_in": "r²SCAN+U (U = 2.3 eV on Co and 1.7 eV on Mn)", "starting_structure": "a calculated one from the Open Quantum Materials Database"}, "values": {"neel_temperature_K": 12, "mean_field_temperature_K": 30, "curie_weiss_temperature_K": 18, "model_keeps_the_order": true, "magnon_bandwidth_meV": 13, "fastest_magnon_speed_km_per_s": 0.62, "slowest_magnon_speed_km_per_s": 0.49, "mean_spins_with_what_they_induce_μB": {"Mn": 3.0}, "chief_couplings": [{"pair": "Mn–Mn", "distance_Å": 2.85, "neighbours": 2, "spins": "parallel", "J_meV": 4.24}, {"pair": "Mn–Mn", "distance_Å": 4.91, "neighbours": 4, "spins": "opposed", "J_meV": 0.37}, {"pair": "Mn–Mn", "distance_Å": 5.68, "neighbours": 4, "spins": "opposed", "J_meV": -0.65}, {"pair": "Mn–Mn", "distance_Å": 5.68, "neighbours": 2, "spins": "parallel", "J_meV": -0.11}, {"pair": "Mn–Mn", "distance_Å": 5.68, "neighbours": 4, "spins": "opposed", "J_meV": -0.1}, {"pair": "Mn–Mn", "distance_Å": 5.71, "neighbours": 2, "spins": "parallel", "J_meV": -1.23}, {"pair": "Mn–Mn", "distance_Å": 6.36, "neighbours": 4, "spins": "parallel", "J_meV": 0.08}]}, "ground_state": {"method": "r²SCAN+U", "program": "dft", "energy_above_hull_meV_per_atom": 0, "magnetic_order": "antiferromagnetic"}, "notes_on_the_results": {"notes": ["They are fitted to E = −Σ J e·e over pairs of unit vectors, so a positive J favours parallel spins. There are 7 couplings, out to 6.4 Å, which take in those of longer bonds. The fit misses the energies by 0.02 meV per spin, where those energies span 12 meV per spin.", "All of one atom's couplings add up to: Mn +7.63 meV. In such a sum each counts as positive where it favours this order. In the model, parallel spins lie 1.5 meV per spin above this order, with the structure held.", "In the model this order is stable against every small turn, so no spiral, canting or other order lies lower.", "Couplings that oppose this order cancel 35% of those that favour it. The Monte Carlo's figure is sensitive to errors in that share.", "The remaining notes are on the crystal's structure and ground state.", "The crystal's relaxation began in space group C2/c with 14 atoms in the primitive cell, and ended within 0.03 Å of the higher symmetry of space group Imma.", "Learned potentials relaxed some other structures of this formula and put them higher, and DFT didn't calculate them, so one may still be lower."]}, "run_times": {"this_property": ["r²SCAN+U single point, 14 runs (spin-polarised): from 22 s (14 atoms, 4×4×4 k-mesh) to 1.7 min (28 atoms, 32 k-points) on 4 vCPUs (Intel Xeon), summing to 13 min.", "r²SCAN+U single point (28 atoms, 32 k-points, spin-polarised): 19 s on 16 vCPUs (Intel Xeon).", "UppASD, classical Heisenberg Monte Carlo temperature scan with the model's ground state and spin waves (4 spins and 44 couplings per cell, supercells of some thousands of spins): 20 s on 16 vCPUs (AMD EPYC).", "Together these used 62 vCPU-minutes."]}}